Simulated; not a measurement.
{"formula": "RhPdSb4", "space_group": "P2_1/c", "property": "Mössbauer parameters", "of": {"nucleus": "121Sb"}, "method": {"name": "r²SCAN", "program": "dft", "known_error": "In our tests its isomer shifts missed 16 measured ones by 0.5 mm/s on average, and its quadrupole couplings missed 83 measured ones of various elements, three of them Sb's, by 10% in the median."}, "notes": ["The parameters are for atoms at rest. Velocities are for the γ ray of 37.13 keV. The coupling is eQVzz, for the ground level's tabulated quadrupole moment Q of −543 mb (Stone, IAEA, INDC(NDS)-0833, 2021). A site's number counts its element's sites in the structure's order.", "The isomer shift is against InSb, from the density at the nucleus by a straight line that is fitted to the measured shifts of 16 sites. In our tests that line put InSb itself at +0.47 mm/s, and not at zero. How well it ranks similar crystals hasn't been tested.", "Spin–orbit coupling is left out, which can move the gradients at and beside Sb. In our tests it moved some heavy elements' by next to nothing, and Bi's in Bi₂Se₃ by over half.", "Where the asymmetry is near 1, the signs and Vzz's axis say little."], "caution": "Some of these results are doubtful; see the notes after them.", "structure": {"cell": {"a": 6.471, "b": 6.484, "c": 6.486, "beta": 91.14}, "sites": [["Rh", "2a", 0, 0, 0], ["Pd", "2d", 0.5, 0, 0.5], ["Sb", "4e", 0.1184, 0.1285, 0.6326], ["Sb", "4e", 0.3689, 0.6253, 0.6196]], "relaxed_in": "r²SCAN", "starting_structure": "a calculated one from the Alexandria database"}, "values": {"sites": {"Sb1": {"isomer_shift_mm_per_s": -0.8, "quadrupole_coupling_mm_per_s": 4.62, "Vzz_1e21_V_per_m2": 10.5, "asymmetry": 0.98}, "Sb2": {"isomer_shift_mm_per_s": -0.89, "quadrupole_coupling_mm_per_s": 4.71, "Vzz_1e21_V_per_m2": -10.7, "asymmetry": 0.32, "Vzz_axis": "towards a neighbouring Rh"}}, "mean_isomer_shift_mm_per_s": -0.85}, "ground_state": {"method": "r²SCAN", "program": "dft", "energy_above_hull_meV_per_atom": 63, "magnetic_order": "none"}, "notes_on_the_results": {"notes": ["At Sb1 the asymmetry is so near 1 that the quadrupole coupling and Vzz have no sign.", "By Löwdin's projections, Sb1's valence shell holds 1.70 s and 3.22 p electrons, of which the p orbital along the axis of Vzz holds 1.14 electrons, and the two across it 1.04 each on average; Sb2's valence shell holds 1.70 s and 3.23 p electrons, of which the p orbital along the axis of Vzz holds 1.14 electrons, and the two across it 1.05 each on average. These counts move charge from anions to cations, so they compare only between sites with like neighbours, and to about 0.03 electron. In our tests an imbalance of under 0.2 electron followed the gradient poorly. In a few test crystals an s electron was worth about −19 mm/s of shift, and a p electron +1."]}, "run_times": {"this_property": ["r²SCAN single point with electric field gradients, 2 runs (12 atoms): 12 s (320 k-points) and 23 s (686 k-points) on 16 vCPUs (AMD EPYC).", "r²SCAN single point (12 atoms, 320 k-points): 18 s on 16 vCPUs (AMD EPYC).", "Together these used 14 vCPU-minutes."]}}